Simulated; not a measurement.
{"series": "Capture at the levels of C_Si–H_i in SiGe, ordered as zinc blende (the real alloy is random)", "what_changes": "the charge", "about": "These values are gathered from the members' own records, and the series may have further members that aren't given here. A pair of members is compared in the methods that have both. The methods disagree on it if two put it in opposite orders, each by more than any stated margin, and it's otherwise too close to tell if one is within that margin. Signs are counted likewise. A percentage is null where the mean size is within the margin. Agreement between methods doesn't show that they're right.", "quantities": [{"quantity": "the level above the valence band, in eV", "methods_and_checks": ["DFT, in supercells of 120 to 224 sites, with the screened hybrid HSE06, r²SCAN with 1/ε∞ of exact exchange (DD-r²SCAN), the middle-range hybrid HISS and plain r²SCAN. Each has its own band edges and its own curves, along the line between the two charges' minima. A small v is a vacancy. HSE06's levels passed their lab check, missing 55 measured ones, mostly in Si, Ge and GaN, by 0.13 eV on average (10% of the gap), while HISS's and r²SCAN's failed it. HSE06's differences within a host missed by 0.14 eV, nearly their own mean size, its only three in oxides were about 0.4 eV too shallow, and no gate oxide or silicon nitride was checked."], "members": [{"member": "(+1/0)", "note": "Its own record has further notes. It's outside the gap in r²SCAN. The search for starts, in HSE06 or r²SCAN, met a state well under its own lowest C_Si–H_i(+1), at this charge or another, in which the host had rearranged further or another defect had formed. That state wasn't taken as a start.", "HSE06": 0.17, "DD-r²SCAN": 0.08, "HISS": 0.27, "r²SCAN": -0.04}, {"member": "(0/-1)", "note": "Its own record has further notes. The search for starts, in HSE06 or r²SCAN, met a state well under its own lowest C_Si–H_i(-1), at this charge or another, in which the host had rearranged further or another defect had formed. That state wasn't taken as a start.", "HSE06": 0.91, "DD-r²SCAN": 0.88, "HISS": 1.15, "r²SCAN": 0.67}], "agreement": {"margin": 0.03, "all methods": {"on_each_pair's_order": {"disagree": 0}}, "DD-r²SCAN against HSE06": {"on_each_member's_sign": {"agree": 2, "disagree": 0}, "on_each_pair's_order": {"disagree": 0}, "mean_difference": -0.06, "mean_absolute_difference_as_percent_of_the_mean_size": 11.1, "mean_absolute_difference_in_changes_between_members_as_percent_of_their_mean_size": 8.1}, "HISS against HSE06": {"on_each_member's_sign": {"agree": 2, "disagree": 0}, "on_each_pair's_order": {"disagree": 0}, "mean_difference": 0.17, "mean_absolute_difference_as_percent_of_the_mean_size": 31.5, "mean_absolute_difference_in_changes_between_members_as_percent_of_their_mean_size": 18.9}, "r²SCAN against HSE06": {"on_each_pair's_order": {"disagree": 0}, "mean_difference": -0.225, "mean_absolute_difference_as_percent_of_the_mean_size": 41.7, "mean_absolute_difference_in_changes_between_members_as_percent_of_their_mean_size": 4.1}}}, {"quantity": "the mean of the two charges' relaxation energies, in eV", "methods_and_checks": ["DFT, in supercells of 120 to 224 sites, with the screened hybrid HSE06, r²SCAN with 1/ε∞ of exact exchange (DD-r²SCAN), the middle-range hybrid HISS and plain r²SCAN. Each has its own band edges and its own curves, along the line between the two charges' minima. A small v is a vacancy. These missed their lab check: 20 in HSE06, mostly in GaN, were too large by 0.17 eV on average (53% of their mean), as an offset and not a factor, though changes within a host were good to 28%."], "members": [{"member": "(+1/0)", "note": "Its own record has further notes.", "HSE06": 0.11, "DD-r²SCAN": 0.1, "HISS": 0.13, "r²SCAN": 0.09}, {"member": "(0/-1)", "note": "Its own record has further notes.", "HSE06": 0.19, "DD-r²SCAN": 0.18, "HISS": 0.2, "r²SCAN": 0.15}], "agreement": {"margin": 0.03, "all methods": {"on_each_member's_sign": {"agree": 2, "disagree": 0}, "on_each_pair's_order": {"disagree": 0}}, "DD-r²SCAN against HSE06": {"on_each_member's_sign": {"agree": 2, "disagree": 0}, "on_each_pair's_order": {"disagree": 0}, "mean_difference": -0.01, "mean_absolute_difference_as_percent_of_the_mean_size": 6.7, "mean_absolute_difference_in_changes_between_members_as_percent_of_their_mean_size": 0.0}, "HISS against HSE06": {"on_each_member's_sign": {"agree": 2, "disagree": 0}, "on_each_pair's_order": {"disagree": 0}, "mean_difference": 0.015, "mean_absolute_difference_as_percent_of_the_mean_size": 10.0, "mean_absolute_difference_in_changes_between_members_as_percent_of_their_mean_size": 12.5}, "r²SCAN against HSE06": {"on_each_member's_sign": {"agree": 2, "disagree": 0}, "on_each_pair's_order": {"disagree": 0}, "mean_difference": -0.03, "mean_absolute_difference_as_percent_of_the_mean_size": 20.0, "mean_absolute_difference_in_changes_between_members_as_percent_of_their_mean_size": 25.0}}}, {"quantity": "the classical barrier to capturing a hole, in eV, where the level is in the gap and the curves give one under 2.5", "methods_and_checks": ["DFT, in supercells of 120 to 224 sites, with the screened hybrid HSE06, r²SCAN with 1/ε∞ of exact exchange (DD-r²SCAN), the middle-range hybrid HISS and plain r²SCAN. Each has its own band edges and its own curves, along the line between the two charges' minima. A small v is a vacancy. These missed their lab check: half of 16 in HSE06 were 0.12 to 2.3 eV where the measured activation energy is under 0.09, so a high one doesn't show that the real capture is slow."], "members": [{"member": "(+1/0)", "note": "Its own record has further notes.", "HSE06": 0.0, "DD-r²SCAN": 0.0, "HISS": 0.02}, {"member": "(0/-1)", "note": "Its own record has further notes. HSE06's, DD-r²SCAN's, HISS's and r²SCAN's rest on an extended curve."}]}]}